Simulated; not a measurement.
{"series": "Knocking atoms off bare Cu(111), then modified (added O: 3 in the cell, or 4.6 per nm²), along the normal", "what_changes": "the kicked atoms", "about": "These values are gathered from the members' own records, and the series may have further members that aren't given here. A pair of members is compared in the methods that have both. The methods disagree on it if two put it in opposite orders, each by more than any stated margin, and it's otherwise too close to tell if one is within that margin. Signs are counted likewise. A percentage is null where the mean size is within the margin. Agreement between methods doesn't show that they're right.", "quantities": [{"quantity": "the least kick that takes it off, in eV", "methods_and_checks": ["Molecular dynamics in r²SCAN in VASP, on few k-points, with each threshold found to within 3%. Where surfaces are compared, each has one site, chosen for its few bonds to the host, and beside a foreign atom if any is. It needn't be the easiest site. A group's atoms all get the same velocity, and the threshold for a recoil of just one of them could be quite different. A sample was searched again in other functionals. Three thresholds in r²SCAN were checked against electron-beam damage. A threshold's largest part is the energy to free an atom, which was checked by 24 elements' cohesive energies, without zero-point or spin–orbit terms. In r²SCAN those are a mean of 0.36 eV (6%) off, and the differences between elements 0.51 eV (25%), of which 94% have the right sign. The three thresholds meet the marks that were set beforehand, but those differences miss theirs, of 20%, so a comparison between elemental solids is rough."], "members": [{"member": "Cu from atom 48, with 10 bonds to Cu and O", "note": "It probably has to squeeze past another atom.", "r²SCAN": 6.79}, {"member": "CuO from atom 48, with 11 bonds to Cu", "r²SCAN": 7.75}, {"member": "O from atom 60, with 3 bonds to Cu", "r²SCAN": 5.0}]}, {"quantity": "the frozen removal energy, in eV", "methods_and_checks": ["In VASP, on few k-points. The energy to take the kicked atoms far away with every atom frozen, theirs and the slab's, as single points on the r²SCAN structure. The slab and the free atoms are each neutral, and each the lowest that a few starting spins led to. The other methods start from r²SCAN's electronic states, and only rVV10 has long-range dispersion. Nothing relaxes, so it's more than a desorption energy. It can't be measured."], "members": [{"member": "Cu from atom 48, with 10 bonds to Cu and O", "r²SCAN": 5.19, "r²SCAN+rVV10": 5.46, "PBEsol": 5.41, "RPBE": 3.81}, {"member": "CuO from atom 48, with 11 bonds to Cu", "r²SCAN": 6.36, "r²SCAN+rVV10": 6.72, "PBEsol": 6.72, "RPBE": 4.72}, {"member": "O from atom 60, with 3 bonds to Cu", "r²SCAN": 4.77, "r²SCAN+rVV10": 4.87, "PBEsol": 5.33, "RPBE": 4.23}], "agreement": {"margin": 0.1, "all methods": {"on_each_member's_sign": {"agree": 3, "disagree": 0}, "on_each_pair's_order": {"agree": 2, "disagree": 1}}, "r²SCAN+rVV10 against r²SCAN": {"on_each_member's_sign": {"agree": 3, "disagree": 0}, "on_each_pair's_order": {"agree": 3, "disagree": 0}, "mean_difference": 0.243, "mean_absolute_difference_as_percent_of_the_mean_size": 4.5, "mean_absolute_difference_in_changes_between_members_as_percent_of_their_mean_size": 16.4}, "PBEsol against r²SCAN": {"on_each_member's_sign": {"agree": 3, "disagree": 0}, "on_each_pair's_order": {"agree": 2, "disagree": 0, "too_close_to_tell": 1}, "mean_difference": 0.38, "mean_absolute_difference_as_percent_of_the_mean_size": 7.0, "mean_absolute_difference_in_changes_between_members_as_percent_of_their_mean_size": 21.4}, "RPBE against r²SCAN": {"on_each_member's_sign": {"agree": 3, "disagree": 0}, "on_each_pair's_order": {"agree": 2, "disagree": 1}, "mean_difference": -1.19, "mean_absolute_difference_as_percent_of_the_mean_size": 21.8, "mean_absolute_difference_in_changes_between_members_as_percent_of_their_mean_size": 69.2}}}]}